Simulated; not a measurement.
{"formula": "PbPaWO6", "space_group": "P-31c", "property": "electric field gradients and quadrupole couplings", "method": {"name": "r²SCAN", "program": "dft", "known_error": "In our tests on 74 crystals, none a known magnet or with a U, 83 quadrupole couplings lay typically 10% from the measured ones, but small ones can be far off, and in four salts with nearly degenerate d orbitals Fe's Mössbauer splittings were mostly 1.6 to 3 times too large."}, "notes": ["The gradients are for atoms at rest. Vzz is the tensor's principal value of largest size. A coupling is the size of eQVzz/h, for the isotope's tabulated quadrupole moment Q (Stone, IAEA, INDC(NDS)-0833, 2021).", "Spin–orbit coupling is left out, which can move the gradients at and beside Pb, Pa and W. In our tests it moved some heavy elements' by next to nothing, and Bi's in Bi₂Se₃ by over half.", "We haven't compared a gradient at Pb and W with measurement, so the known error doesn't cover it.", "The gradients are those of the magnetic state, whose order, uneven filling of the orbitals or slight distortion can give a site a gradient or an asymmetry that the structure's symmetry forbids. Where it makes a site's atoms differ, the largest is given. An NQR line leaves out the hyperfine field of that order, which would split it.", "The remaining notes are on the crystal's structure and ground state.", "Few compounds of Pa have been made, so a missing competing phase is likelier than usual.", "The magnetic orders were compared without spin–orbit coupling, which is strong on W, and can change which is lowest.", "r²SCAN can choose the wrong magnetic order, or give one to a crystal that really has none."], "caution": "The crystal's structure or ground state is in some doubt; see the notes after the results.", "structure": {"cell": {"a": 5.65, "c": 10.186}, "sites": [["Pb", "2b", 0, 0, 0], ["Pa", "2c", "1/3", "2/3", 0.25], ["W", "2d", "2/3", "1/3", 0.25], ["O", "12i", 0.0285, 0.3857, 0.6459]], "relaxed_in": "r²SCAN", "starting_structure": "a calculated one from the Alexandria database"}, "values": {"sites": {"Pb": {"Vzz_1e21_V_per_m2": -0.21, "asymmetry": 0.0}, "Pa": {"Vzz_1e21_V_per_m2": null}, "W": {"Vzz_1e21_V_per_m2": -18.4, "asymmetry": 0.0}, "O": {"Vzz_1e21_V_per_m2": 2.65, "asymmetry": 0.45, "Vzz_axis": "at 30° to its shortest bond (to W)", "isotope": "17O", "quadrupole_coupling_size_MHz": 1.64, "highest_NQR_line_MHz": 0.475}}}, "ground_state": {"method": "r²SCAN", "program": "dft", "energy_above_hull_meV_per_atom": 150, "magnetic_order": "ferromagnetic", "kind_of_order_is_decided_in_this_method": false}, "notes_on_the_results": {"notes": ["In 10²¹ V/m², Vzz comes out as +54.1 (asymmetry 0.00) at Pa. That isn't given as a value, since the f shell may be partly filled, and this calculation can't be relied on for which of its orbitals are filled.", "By Löwdin's projections, O's p orbital along the axis of Vzz holds 1.58 electrons, and the two across it 1.64 each on average. These counts move charge from anions to cations, so they compare only between sites with like neighbours, and to about 0.03 electron. In our tests an imbalance of under 0.2 electron followed the gradient poorly.", "The remaining notes are on the crystal's structure and ground state.", "The magnetic order is undecided, since the lowest states are too close to rank with confidence.", "The W ions lie on a symmetry axis and, by a rough count from the net moment, may have their d level partly filled, and no run started from a Jahn–Teller distortion that alternates from ion to ion. So r²SCAN could have missed a gap that needs such a distortion, or an order of the orbitals or charges.", "Without a U, the gap in r²SCAN of a compound with moments on an open d shell can be several times too narrow."]}, "run_times": {"this_property": ["r²SCAN single point with electric field gradients, 2 runs (18 atoms, spin-polarised): 56 s (405 k-points) and 65 s (847 k-points) on 16 vCPUs (Intel Xeon).", "r²SCAN single point (18 atoms, 384 k-points, spin-polarised): 51 s on 16 vCPUs (Intel Xeon).", "Together these used 46 vCPU-minutes."]}}